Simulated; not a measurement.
{"formula": "CdZnTe2", "space_group": "R3m", "property": "effective masses", "method": {"name": "r²SCAN+rVV10 without spin–orbit coupling or phonons, as the bare bands' conductivity masses, averaged over each edge's carriers at 300 K", "program": "The DFT code and BoltzTraP2 26.3.1", "known_error": "In our tests against HSE06 with spin–orbit coupling, r²SCAN's mean masses were 8% off for the electrons of 12 semiconductors and 13% off for the holes of nine, which were mostly too light."}, "notes": ["A carrier's mass is the harmonic mean over directions.", "The distance to the next band is the least at one k-point, among the states within 0.1 eV of the edge.", "Spin–orbit coupling on its heavy atoms can change the masses markedly.", "Spin–orbit coupling splits a degenerate valence top, and can make the holes' density-of-states mass lighter.", "The remaining notes are on the crystal's structure and ground state.", "The gap in r²SCAN+rVV10 is typically 20 to 30% too narrow, by our tests.", "With spin–orbit coupling a gap in r²SCAN+rVV10 is usually too narrow, so it needn't be nearer the real one than the gap without."], "values": {"electron_mass_mₑ": 0.12, "electron_masses_by_direction_mₑ": {"in the ab plane": 0.11, "along c": 0.13}, "electron_density_of_states_mass_mₑ": 0.11, "effective_density_of_conduction_states_at_300_K_per_cm3": 9.1e+17, "conduction_bottom_at": "Γ", "distance_to_the_next_conduction_band_eV": 0.95, "hole_mass_mₑ": 0.5, "hole_masses_by_direction_mₑ": {"in the ab plane": 0.38, "along c": 1.3}, "hole_density_of_states_mass_mₑ": 1.2, "effective_density_of_valence_states_at_300_K_per_cm3": 3.2e+19, "valence_top_at": "Γ", "distance_to_the_next_valence_band_eV": 0.0}, "structure": {"cell": {"a": 4.446, "c": 21.933}, "sites": [["Cd", "3a", 0, 0, 0], ["Zn", "3a", 0, 0, 0.4977], ["Te", "3a", 0, 0, 0.128], ["Te", "3a", 0, 0, 0.6176]], "relaxed_in": "r²SCAN+rVV10", "starting_structure": "a calculated one from the Alexandria database"}, "ground_state": {"method": "r²SCAN+rVV10", "program": "dft", "energy_above_hull_meV_per_atom": 21, "magnetic_order": "none"}, "notes_on_the_results": {"notes": ["Two bands meet at the valence top.", "The remaining notes are on the crystal's structure and ground state.", "Another structure of this formula, one from the Materials Project in space group I-42d, lies 18 meV per atom below the crystal."]}, "run_times": {"this_property": ["r²SCAN+rVV10 single point with band energies, 4 runs (4 atoms, 108 k-points): from 10 s (bands at 58 k-points) to 17 s (bands at 167 k-points) on 4 vCPUs (AMD EPYC), summing to 52 s.", "r²SCAN+rVV10 single point with band energies, 2 runs (4 atoms, 108 k-points, bands at 320 k-points): 5 to 9 s each on 16 vCPUs (AMD EPYC).", "BoltzTraP2, band interpolation and Boltzmann transport (4 atoms, 4 bands, 704 irreducible k-points): 25 s on 4 vCPUs (Intel Xeon).", "Together these used 8.9 vCPU-minutes."]}}